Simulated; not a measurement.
{"formula": "NbFePt6", "space_group": "P4/mmm", "property": "magnetic ground state among collinear orders", "method": {"name": "r²SCAN", "program": "dft", "known_error": "On metals of V to Ni other than oxides and halides in our tests, it told rightly whether a magnet has a net moment or is an antiferromagnet in 82 of 96, made strong magnets' net moments 14% too large on average, and gave moments to 13 of 22 that have no magnetic order. Its competing phases and elements may have used any of our builds. Put on one zero, their energies agreed within 0.13 meV per atom in nine of ten, but about one magnetic run in fifty ended in another state."}, "notes": ["The moments are spins alone, and a site's is that within a sphere whose radius is about 0.4 of its atom's shortest bond.", "A label such as Pt3 counts that element's sites, in the structure's order.", "The values with spin–orbit coupling rest on a further run, with no atom moved and the spins started along c. All the others leave it out.", "Plain r²SCAN's moments in the antiferromagnetic metals that we tested were about right where the measured ones are large, but 1 to 2 μB too high where those are about 2 μB or less. Plain r²SCAN also gives moments, small or large, to many metals that have no magnetic order."], "caution": "Some of these results are doubtful; see the notes after them.", "structure": {"cell": {"a": 3.94, "c": 7.822}, "sites": [["Nb", "1a", 0, 0, 0], ["Fe", "1b", 0, 0, 0.5], ["Pt", "1c", 0.5, 0.5, 0], ["Pt", "1d", 0.5, 0.5, 0.5], ["Pt", "4i", 0, 0.5, 0.2498]], "relaxed_in": "r²SCAN", "starting_structure": "a calculated one from the Alexandria database"}, "values": {"magnetic_order": "antiferromagnetic", "kind_of_order_is_decided_in_this_method": true, "net_moment_μB_per_formula_unit": 0.0, "site_moments_μB": {"Fe": [3.58, -3.58], "Pt3": [0.04, -0.04, 0.0]}, "with_spin_orbit": {"sizes_of_spin_moments_μB": {"Fe": 3.58}}, "without_it_on_the_same_k_points": {"sizes_of_spin_moments_μB": {"Fe": 3.58}}, "list_of_orders": [{"order": "the ground state's order (spins opposed in half of the Fe–Fe pairs at 3.94 Å and none at 7.83 Å)", "energy_meV_per_magnetic_atom": -54}, {"order": "spins opposed in half of the Fe–Fe pairs at 3.94 Å and all at 7.83 Å", "energy_meV_per_magnetic_atom": -35}, {"order": "parallel spins", "energy_meV_per_magnetic_atom": 0}, {"order": "spins opposed in none of the Fe–Fe pairs at 3.94 Å and all at 7.83 Å", "energy_meV_per_magnetic_atom": 1.2}, {"order": "spins opposed in all of the Fe–Fe pairs at 3.94 Å and all at 7.83 Å", "energy_meV_per_magnetic_atom": 20}]}, "ground_state": {"method": "r²SCAN", "program": "dft", "energy_above_hull_meV_per_atom": 0}, "notes_on_the_results": {"notes": ["By their coarse meshes of k-points, the list's energies can be several meV off.", "Spins are opposed in half of the Fe–Fe pairs at 3.94 Å and in all at 5.57 Å. The spins form alternating (100) layers, 3.9 Å apart.", "This is the lowest state found from eight collinear starts. The list's distances and energies, per Fe, are from rougher runs with fewer k-points, on the structure relaxed from parallel spins. With the two compared states relaxed and with the full k-points, this state lies 58 meV per Fe below parallel spins. The list leaves out further states, from +22 up.", "In its magnetic order, a distortion strains the crystal by up to 0.2%, which is averaged out in the structure that is given."]}}